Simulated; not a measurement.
{"formula": "Mg8Cu2Au", "space_group": "C2/m", "property": "optical response and colour of a metal", "method": {"name": "r²SCAN", "program": "dft", "known_error": "In our tests on 21 metals, its reflectance near 633 nm missed the measured one by 4 percentage points in the median, but by 19 to 28 in copper, TiN and AuAl₂, and in an earlier test by 38 in VN."}, "notes": ["The spectrum is that of independent particles, without local fields or spin–orbit coupling. The free electrons' damping isn't calculated, but taken as 0.1 eV. The transitions between bands are smeared by 0.1 eV, and their lifetimes, which would smooth peaks and dips, are left out.", "A reflectance is a flat surface's at normal incidence, and the colour is that of its mirror reflection in daylight. They and ε are means over polarisations. The film is free-standing and has that mean ε, and the sunlight is AM1.5G. The sphere is far smaller than the wavelength, and a value for a range is a mean over photon energy.", "The lowest plasmon is taken as the first energy at which ε₁ rises through zero with an ε₂ under 2, or under 5 if that zero is sharp. The strongest peak of energy loss can lie far higher. Over 8 eV ε₁ often grazes zero, so the plasmon can be many eV wide, and another zero could have counted. Its energy hasn't been tested against measurement."], "structure": {"cell": {"a": 15.239, "b": 4.515, "c": 6.549, "beta": 112.79}, "sites": [["Mg", "4i", 0.1027, 0, 0.452], ["Mg", "4i", 0.1709, 0, 0.9412], ["Mg", "4i", 0.3107, 0, 0.7229], ["Mg", "4i", 0.4751, 0, 0.2305], ["Cu", "4i", 0.3197, 0, 0.3239], ["Au", "2a", 0, 0, 0]], "relaxed_in": "r²SCAN", "starting_structure": "a calculated one from the Alexandria database"}, "values": {"unscreened_plasma_energy_of_free_electrons_eV": 6.49, "least_unscreened_plasma_energy_over_polarisations_eV": 5.81, "polarisation_of_plasmon_and_onset": "in the direction in which the crystal conducts best", "lowest_plasmon_eV": 10.75, "interband_onset_eV": null, "reflectance_percent": {"450 nm": 79, "550 nm": 80, "633 nm": 83, "650 nm": 82}, "permittivity_at_633_nm": {"ε1": -26, "ε2": 17}, "interband_ε2": {"0.5 eV": 101, "0.75 eV": 54, "1 eV": 34, "1.25 eV": 30, "1.5 eV": 32, "2 eV": 15, "3 eV": 5.6, "5 eV": 1.7}, "plasmonic_quality_−ε1/ε2_at_633_nm": 1.6, "colour_CIELAB": {"L*": 92, "a*": 2, "b*": 1, "C*": 2}, "sunlight_absorbed_by_an_opaque_piece_percent": 19, "daylight_through_a_10_nm_film_percent": 23, "width_of_hyperbolic_range_eV": 0.0, "absorption_of_a_small_sphere_in_water_um2_per_um3": {"400 to 700 nm": 10, "700 to 1350 nm": 2.6}, "mean_interband_ε2_from_800_to_2500_nm": 45}, "ground_state": {"method": "r²SCAN", "program": "dft", "energy_above_hull_meV_per_atom": 58, "magnetic_order": "none"}, "notes_on_the_results": {"notes": ["The free electrons' plasma energy is 6.49 eV (6.9 along c, 6.7 along b and 5.8 perpendicular to the bc plane). The plasmon is given for light polarised in the direction in which the crystal conducts best. With the transitions between bands, the lowest plasmon lies at 10.75 eV, where that polarisation's ε₁ rises through zero and ε₂, with the free electrons' part, is 0.62.", "For light polarised in the direction in which the crystal conducts best, the ε₂ of the transitions between bands is already over 1 at 0.3 eV, the lowest energy that is looked at, so no onset is given. A clear window, in which it stays under 1 just above the plasmon, is looked for only where the plasmon lies under 5 eV.", "At 633 nm, depending on the polarisation, the reflectance runs from 80 to 85%, a contrast of 5 points.", "The absorption of a small sphere of it in water has no strong, clear peak between 0.5 and 5 eV, but rises to 306 μm² per μm³ by 5 eV. The sphere's plasmon needs ε₁ near −3.5 and a small ε₂."]}, "run_times": {"this_property": ["r²SCAN single point with independent-particle optics (11 atoms, 320 k-points, 80-point k-mesh for the optics, 132 bands, k·p interpolation between the k-points): 34 s on 16 vCPUs (AMD EPYC)."]}}